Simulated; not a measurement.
{"formula": "Sc2Rh5ZnSi2", "space_group": "P4/mbm", "property": "Bader charges", "method": {"name": "r²SCAN, with Bader's analysis of the density", "program": "our DFT code", "known_error": "In our tests on over 100 crystals, our DFT code's and VASP's mean charges of an element differed by 0.01 e in the median, and by about 0.3 e at most, in perchlorates, where our DFT code's match a calculation with all the electrons."}, "notes": ["Sites are numbered by element in the order of the structure's list, and are given only where an element's atoms differ by 0.05 e or more.", "A Bader charge is not an oxidation state: in a salt it's usually smaller, and in an alloy it also counts how the atoms share the space.", "Our own script averages the atoms' charges, and gives any maximum of the density on a bond between two like atoms of a non-metal or metalloid to those atoms.", "Electrons between the atoms, as in an electride, count as an atom's unless the density has a maximum there."], "structure": {"cell": {"a": 9.42, "c": 3.352}, "sites": [["Sc", "4g", 0.1722, 0.6722, 0], ["Rh", "2c", 0, 0.5, 0.5], ["Rh", "8j", 0.0705, 0.2073, 0.5], ["Zn", "2a", 0, 0, 0], ["Si", "4g", 0.3719, 0.8719, 0]], "relaxed_in": "r²SCAN", "starting_structure": "a calculated one from the Alexandria database"}, "values": {"mean_charges_e": {"Sc": 1.67, "Rh": -1.04, "Zn": 0.28, "Si": 0.78}, "charges_of_unlike_sites_e": {"Rh1": -1.17, "Rh2": -1.0}, "mean_basin_volumes_Å3": {"Sc": 10.4, "Rh": 19.1, "Zn": 12.6, "Si": 9.9}}, "ground_state": {"method": "r²SCAN", "program": "our DFT code", "energy_above_hull_meV_per_atom": 0, "magnetic_order": "none"}, "run_times": {"this_property": ["Our DFT code, r²SCAN single point with Bader charges (20 atoms, 288 k-points): 28 s on 16 vCPUs (AMD EPYC)."]}}